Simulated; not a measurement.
{"formula": "BiInTe2", "space_group": "R3m", "property": "point defect", "of": {"defect": "interstitial In"}, "method": {"name": "HSE06 supercell at one k-point, with the atoms held where r²SCAN+rVV10 left them after a search in PBEsol, and corrected for its size", "program": "VASP 6.6.1, with our DFT code for the band gap and the permittivities, our DFT code for the step to the valence-band top, and pydefect 0.10.1 for the correction", "known_error": "This sort of defect wasn't checked systematically, but donors' levels deeper than 0.1 eV were 0.3 eV from measured ones on average, and anion vacancies' 0.5 eV; those tests had no host whose gap r²SCAN closes. Any check of this hybrid's levels against measurement, here or in the notes, used r²SCAN's step from the supercell's highest filled level to the valence-band top. None was repeated with the hybrid's own step, which is used here. That step is calculated in our DFT code, and is taken to be the same in VASP."}, "notes": ["Only its likeliest places were calculated, so a lower one may have been missed. Only the nearest neighbours are listed, so longer bonds may be left out."], "caution": "Some of these results are doubtful; see the notes after them.", "values": {"host_band_gap_eV": 0.15, "stable_charges": [1, -1], "further_charges_may_be_stable": true, "transition_levels": [{"charges": "+1/-1", "above_valence_band_eV": 0.09, "below_conduction_band_eV": 0.06}]}, "structure": {"cell": {"a": 4.412, "c": 24.324}, "sites": [["Bi", "3a", 0, 0, 0], ["In", "3a", 0, 0, 0.1724], ["Te", "3a", 0, 0, 0.4075], ["Te", "3a", 0, 0, 0.5879]], "relaxed_in": "r²SCAN+rVV10", "starting_structure": "a calculated one from the Alexandria database"}, "ground_state": {"method": "r²SCAN+rVV10", "program": "our DFT code", "energy_above_hull_meV_per_atom": 90, "magnetic_order": "none"}, "notes_on_the_results": {"notes": ["The perfect crystal gains by a distortion that a defect or a carrier set off in another calculation, so it is probably unstable at 0 K, and these numbers are for the undistorted form.", "Charges from +1 to −1 were calculated, in a supercell of 48 atoms whose images lie 12.3 Å apart. There, at one mean-value k-point, away from Γ, VASP relaxed seven defect structures with PBEsol, and then, with r²SCAN+rVV10, the best at each charge that the defect held. A relaxation stops, often at its first step in the second functional, once it is predicted to gain under 4 meV more in the first or 8 meV in the second, and that gain is counted. One that runs out of steps may have up to 50 meV left. The size correction (after Kumagai and Oba) uses a static permittivity of 74 to 154 by axis, from our DFT code's perturbation theory with r²SCAN. That functional gives this crystal next to no gap, so the permittivity is a rough one, from a coarse k-mesh that avoids the points of high symmetry.", "VASP then ran HSE06 on three of the defect's structures and on the perfect cell, with the atoms held. Those are the states that were stable in r²SCAN or might become so, and the hybrid hasn't tested any other charge. The valence-band top is the perfect cell's highest level, moved by HSE06's own step from its k-point to the true top, and the gap of 0.1 eV is HSE06's by our DFT code. Spin–orbit coupling is left out, and may narrow that gap by up to about 1 eV. The step from the perfect cell's highest filled level to the valence-band top is 0.49 eV, by two HSE06 runs in our DFT code on r²SCAN+rVV10's structures: the perfect supercell at its one k-point, and the crystal's own cell on a k-mesh. Having only one k-point shifts that level, usually downwards through the exact exchange, and counting the step from it cancels that error.", "As the Fermi level rises through the gap, the defect's charge goes from +1 to −1. (+1/−1) lies 0.09 eV above the valence-band top and 0.06 eV below the conduction-band bottom. It takes more than one electron at once, but there the charge 0 lies 0.05 eV higher by a hydrogen-like estimate, so near that a negative U isn't shown.", "Counting from the valence-band top, the study from r²SCAN+rVV10's energies, in the same gap, has (+1/−1) at 0.08 eV.", "At a charge of +1, it has 4 Te at 3.04 to 3.46 Å and 3 In at 3.08 to 3.20 Å, and one In atom has moved 1.6 Å away from it. At a charge of −1, it has 2 Te at 2.99 Å and 3 In at 3.01 to 3.17 Å, and 2 In atoms have moved 0.9 to 1.1 Å away from it.", "The level (+1/−1) lies so near the valence-band top that the charge +1 may not be stable. The level (+1/−1) lies so near the conduction-band bottom that the charge −1 may not be stable.", "The remaining notes are on the crystal's structure and ground state.", "Another structure of this formula, one built by analogy with a form of TlBiTe₂, in space group R-3m, lies 45 meV per atom below the crystal.", "The ground state's bands, in r²SCAN+rVV10, touch or overlap only slightly, and that functional can close a real gap."]}, "run_times": {"this_property": ["Our DFT code, r²SCAN single point, 2 runs (4 atoms): 5 s (75 k-points) and 28 s (1,728 k-points) on 4 vCPUs (AMD EPYC).", "Our DFT code, r²SCAN single point with band energies, 3 runs (4 atoms): from 10 s (392 k-points, bands at 11 k-points) to 20 s (392 k-points, bands at 181 k-points) on 4 vCPUs, summing to 42 s.", "Our DFT code, r²SCAN single point with band energies (4 atoms, 392 k-points, bands at 612 k-points): 17 s on 16 vCPUs (AMD EPYC).", "Our DFT code, HSE06 single point with band energies, 3 runs (4 atoms, 108 k-points): from 23 s (bands at 3 k-points) to 55 s (bands at 6 k-points) on 16 vCPUs (Intel Xeon), summing to 1.9 min.", "Our DFT code, r²SCAN DFPT permittivity and Born charges with their ground state (4 atoms, 64 k-points): 2.5 min on 4 vCPUs (Intel Xeon).", "Our DFT code, r²SCAN DFPT Γ-point phonons with their ground state (4 atoms, 64 k-points): 5.5 min on 4 vCPUs (Intel Xeon).", "pydefect, finite-size charge corrections, 9 runs: 2 to 4 s each on 4 vCPUs (Intel Xeon), summing to 21 s.", "Our DFT code, HSE06 single point of the perfect supercell for the step to the valence-band top (48 atoms, 1 k-point): 24 s on 16 vCPUs (Intel Xeon).", "Our DFT code, HSE06 single point with band edges for the step to the valence-band top (4 atoms, 147 k-points): 16 s on 16 vCPUs (Intel Xeon).", "Its runs, timed or not, include those on the perfect crystal, and the semilocal search for the defect's structures."]}}